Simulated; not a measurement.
{"material": "amorphous Sm₀.₆Hf₀.₄O₁.₇ on 4H-SiC", "family": "amorphous insulators on GaN and silicon carbide", "design": {"channel": "4H-SiC", "host": "Sm", "guest": "Hf", "share": 0.4, "nitrogen": 0}, "what": "one periodic stack of amorphous Sm₀.₆Hf₀.₄O₁.₇ and 4H-SiC(0001), with two interfaces", "formula": "Hf13Sm20C120H24O68Si120", "method": "Quenched from the melt with the learned potential PET-MAD, and partly relaxed in r²SCAN (our DFT code) with the channel's inner planes held. The barriers use this stack's line-up, HSE06 edges for the channel, and dielectric-dependent PBE0 edges for the vibrating glass. The channel is two mirrored halves, whose backs are capped with hydrogen and face each other across a gap.", "check_against_measurements": {"summary": "Barriers for holes were compared with 18 photoemission values from three groups, mostly of simple oxides on GaN. A change of insulator within one group's values was 0.63 eV off, against 1.03 eV for predicting no change, but among the metal oxides alone it was hardly better than predicting no change. Barriers for electrons failed the same check (1.6 eV off, no better than no change), and oxynitrides, the interface's own dipole and the other properties are unchecked.", "properties": {"barrier for holes": {"bar": "missed, with an error in a change of 0.63 eV, where 0.5 was allowed and predicting no change gives 1.03", "least_change_taken_as_resolved": "0.65 eV"}}, "failed": {"barrier for electrons": "an error in a change of 1.63 eV, against a bar of 0.50 and 1.60 for predicting no change"}}, "known_limit": "Against 12 measured cases on GaN and SiC, ten of this method's conduction edges were within about 0.8 eV, as often high as low. MgO's was about 3 eV too low, and that of an oxide of Al and Ti 1.5 eV too high. So a change in the barrier for electrons between insulators was no better than predicting none. Where our DFT code holds a lanthanide's 4f shell in the core, it uses pslibrary's PAW files with an added f projector. That projector was set by agreement with VASP, so a repeat in VASP isn't wholly independent.", "caveats": ["The learned potential treated Sm as Y. DFT has Sm with its 4f shell in the core, so the edges leave out any 4f levels.", "By our own rule, a cell is partly crystallised if its cations' strongest Bragg peak is over half a perfect crystal's. Glassy ones have 0.15 to 0.4 of it, and some lie between.", "The hybrid's gaps of these glasses can miss those of real films by about 2 eV either way. Silica's is 9.9 eV against a measured 8.9 (Afanas'ev and Stesmans, 2000), and MgO's barriers on GaN are 2.3 eV for holes and 0.1 for electrons, against a measured 1.2 and 2.8 (Supardan and colleagues, 2019)."], "quench_ps": 13.8, "partly_crystallised": false, "strongest_bragg_peak_of_the_cations": 0.444, "barriers_ev": {"electrons": 0.481, "holes": 2.245}, "r2scan_gap_at_one_k_point_ev": 1.705, "largest_force_left_ev_angstrom": 0.595, "structure_from_learned_potential": {"lattice_angstrom": [[9.228, 5.328, 0.0], [-9.228, 5.328, 0.0], [0.0, 0.0, 44.766]], "sites_fractional": [["Si", 0.0009, 0.5062, 0.6127], ["Si", 0.1641, 0.8418, 0.6139], ["Si", 0.0009, 0.0075, 0.6135], ["Si", 0.1711, 0.3379, 0.6121], ["Si", 0.3418, 0.6713, 0.6131], ["Si", 0.3349, 0.1699, 0.613], ["Si", 0.5028, 0.5047, 0.6126], ["Si", 0.6699, 0.8405, 0.6116], ["Si", 0.494, 0.9998, 0.6119], ["Si", 0.6667, 0.338, 0.6126], ["Si", 0.833, 0.6694, 0.6129], ["Si", 0.8336, 0.1737, 0.6105], ["C", 0.1716, 0.674, 0.6004], ["C", 0.33, 0.0025, 0.5981], ["C", 0.1671, 0.1696, 0.5986], ["C", 0.336, 0.5038, 0.5984], ["C", 0.5021, 0.8364, 0.5977], ["C", 0.5004, 0.3376, 0.5984], ["C", 0.6682, 0.6711, 0.5985], ["C", 0.836, 0.0064, 0.5982], ["C", 0.6644, 0.169, 0.5983], ["C", 0.8349, 0.5047, 0.5982], ["C", 0.998, 0.8385, 0.5991], ["C", 0.0035, 0.3397, 0.5984], ["Si", 0.1679, 0.6684, 0.5569], ["Si", 0.3323, 0.0002, 0.5562], ["Si", 0.1665, 0.1667, 0.5563], ["Si", 0.3338, 0.5006, 0.5561], ["Si", 0.5, 0.8335, 0.5558], ["Si", 0.5, 0.334, 0.5563], ["Si", 0.6669, 0.667, 0.5561], ["Si", 0.834, 0.0009, 0.5559], ["Si", 0.6659, 0.167, 0.5561], ["Si", 0.8335, 0.5009, 0.5561], ["Si", 0.9998, 0.8345, 0.5565], ["Si", 0.0007, 0.3347, 0.556], ["C", 0.1667, 0.5, 0.542], ["C", 0.3333, 0.8333, 0.542], ["C", 0.1667, 1.0, 0.542], ["C", 0.3333, 0.3333, 0.542], ["C", 0.5, 0.6667, 0.542], ["C", 0.5, 0.1667, 0.542], ["C", 0.6667, 0.5, 0.542], ["C", 0.8333, 0.8333, 0.542], ["C", 0.6667, 1.0, 0.542], ["C", 0.8333, 0.3333, 0.542], ["C", 0.0, 0.6667, 0.542], ["C", 0.0, 0.1667, 0.542], ["Si", 0.1667, 0.5, 0.4997], ["Si", 0.3333, 0.8333, 0.4997], ["Si", 0.1667, 1.0, 0.4997], ["Si", 0.3333, 0.3333, 0.4997], ["Si", 0.5, 0.6667, 0.4997], ["Si", 0.5, 0.1667, 0.4997], ["Si", 0.6667, 0.5, 0.4997], ["Si", 0.8333, 0.8333, 0.4997], ["Si", 0.6667, 1.0, 0.4997], ["Si", 0.8333, 0.3333, 0.4997], ["Si", 0.0, 0.6667, 0.4997], ["Si", 0.0, 0.1667, 0.4997], ["C", 0.1667, 0.6667, 0.4856], ["C", 0.3333, 0.0, 0.4856], ["C", 0.1667, 0.1667, 0.4856], ["C", 0.3333, 0.5, 0.4856], ["C", 0.5, 0.8333, 0.4856], ["C", 0.5, 0.3333, 0.4856], ["C", 0.6667, 0.6667, 0.4856], ["C", 0.8333, 0.0, 0.4856], ["C", 0.6667, 0.1667, 0.4856], ["C", 0.8333, 0.5, 0.4856], ["C", 0.0, 0.8333, 0.4856], ["C", 0.0, 0.3333, 0.4856], ["Si", 0.1667, 0.6667, 0.4434], ["Si", 0.3333, 0.0, 0.4434], ["Si", 0.1667, 0.1667, 0.4434], ["Si", 0.3333, 0.5, 0.4434], ["Si", 0.5, 0.8333, 0.4434], ["Si", 0.5, 0.3333, 0.4434], ["Si", 0.6667, 0.6667, 0.4434], ["Si", 0.8333, 0.0, 0.4434], ["Si", 0.6667, 0.1667, 0.4434], ["Si", 0.8333, 0.5, 0.4434], ["Si", 0.0, 0.8333, 0.4434], ["Si", 0.0, 0.3333, 0.4434], ["C", 1.0, 0.5, 0.4295], ["C", 0.1667, 0.8333, 0.4295], ["C", 0.0, 0.0, 0.4295], ["C", 0.1667, 0.3333, 0.4295], ["C", 0.3333, 0.6667, 0.4295], ["C", 0.3333, 0.1667, 0.4295], ["C", 0.5, 0.5, 0.4295], ["C", 0.6667, 0.8333, 0.4295], ["C", 0.5, 1.0, 0.4295], ["C", 0.6667, 0.3333, 0.4295], ["C", 0.8333, 0.6667, 0.4295], ["C", 0.8333, 0.1667, 0.4295], ["Si", 1.0, 0.5, 0.3872], ["Si", 0.1667, 0.8333, 0.3872], ["Si", 0.0, 0.0, 0.3872], ["Si", 0.1667, 0.3333, 0.3872], ["Si", 0.3333, 0.6667, 0.3872], ["Si", 0.3333, 0.1667, 0.3872], ["Si", 0.5, 0.5, 0.3872], ["Si", 0.6667, 0.8333, 0.3872], ["Si", 0.5, 1.0, 0.3872], ["Si", 0.6667, 0.3333, 0.3872], ["Si", 0.8333, 0.6667, 0.3872], ["Si", 0.8333, 0.1667, 0.3872], ["C", 0.1667, 0.6667, 0.3731], ["C", 0.3333, 0.0, 0.3731], ["C", 0.1667, 0.1667, 0.3731], ["C", 0.3333, 0.5, 0.3731], ["C", 0.5, 0.8333, 0.3731], ["C", 0.5, 0.3333, 0.3731], ["C", 0.6667, 0.6667, 0.3731], ["C", 0.8333, 0.0, 0.3731], ["C", 0.6667, 0.1667, 0.3731], ["C", 0.8333, 0.5, 0.3731], ["C", 0.0, 0.8333, 0.3731], ["C", 0.0, 0.3333, 0.3731], ["H", 0.1667, 0.6667, 0.3492], ["H", 0.3333, 0.0, 0.3492], ["H", 0.1667, 0.1667, 0.3492], ["H", 0.3333, 0.5, 0.3492], ["H", 0.5, 0.8333, 0.3492], ["H", 0.5, 0.3333, 0.3492], ["H", 0.6667, 0.6667, 0.3492], ["H", 0.8333, 0.0, 0.3492], ["H", 0.6667, 0.1667, 0.3492], ["H", 0.8333, 0.5, 0.3492], ["H", 0.0, 0.8333, 0.3492], ["H", 0.0, 0.3333, 0.3492], ["Si", 0.9976, 0.497, 0.9982], ["Si", 0.1636, 0.842, 0.9973], ["Si", 0.9963, 0.0008, 0.0002], ["Si", 0.1651, 0.3331, 0.0009], ["Si", 0.3311, 0.6686, 0.0083], ["Si", 0.3281, 0.1682, 0.0007], ["Si", 0.4998, 0.5002, 0.9972], ["Si", 0.6625, 0.8367, 0.9978], ["Si", 0.4949, 0.005, 0.0022], ["Si", 0.6654, 0.3368, 0.0002], ["Si", 0.8337, 0.6694, 0.9982], ["Si", 0.8324, 0.168, 0.9988], ["C", 0.1636, 0.6703, 0.0119], ["C", 0.3282, 0.0018, 0.0146], ["C", 0.1635, 0.1669, 0.0151], ["C", 0.335, 0.5027, 0.014], ["C", 0.4981, 0.8368, 0.0146], ["C", 0.4972, 0.3351, 0.0137], ["C", 0.6639, 0.669, 0.0119], ["C", 0.8286, 0.0001, 0.0133], ["C", 0.6663, 0.1695, 0.0141], ["C", 0.8337, 0.5017, 0.0136], ["C", 0.9982, 0.8346, 0.0139], ["C", 0.9979, 0.3336, 0.014], ["Si", 0.1649, 0.6675, 0.0563], ["Si", 0.3317, 0.0005, 0.0564], ["Si", 0.1658, 0.1661, 0.0565], ["Si", 0.3343, 0.4999, 0.0569], ["Si", 0.5008, 0.8343, 0.0572], ["Si", 0.4999, 0.334, 0.0559], ["Si", 0.6667, 0.6672, 0.055], ["Si", 0.8326, 0.9997, 0.0557], ["Si", 0.6673, 0.168, 0.0562], ["Si", 0.8333, 0.5, 0.0557], ["Si", 0.9997, 0.8336, 0.0558], ["Si", 0.9986, 0.3326, 0.0559], ["C", 0.1667, 0.5, 0.0702], ["C", 0.3333, 0.8333, 0.0702], ["C", 0.1667, 1.0, 0.0702], ["C", 0.3333, 0.3333, 0.0702], ["C", 0.5, 0.6667, 0.0702], ["C", 0.5, 0.1667, 0.0702], ["C", 0.6667, 0.5, 0.0702], ["C", 0.8333, 0.8333, 0.0702], ["C", 0.6667, 1.0, 0.0702], ["C", 0.8333, 0.3333, 0.0702], ["C", 0.0, 0.6667, 0.0702], ["C", 0.0, 0.1667, 0.0702], ["Si", 0.1667, 0.5, 0.1125], ["Si", 0.3333, 0.8333, 0.1125], ["Si", 0.1667, 1.0, 0.1125], ["Si", 0.3333, 0.3333, 0.1125], ["Si", 0.5, 0.6667, 0.1125], ["Si", 0.5, 0.1667, 0.1125], ["Si", 0.6667, 0.5, 0.1125], ["Si", 0.8333, 0.8333, 0.1125], ["Si", 0.6667, 1.0, 0.1125], ["Si", 0.8333, 0.3333, 0.1125], ["Si", 0.0, 0.6667, 0.1125], ["Si", 0.0, 0.1667, 0.1125], ["C", 0.1667, 0.6667, 0.1266], ["C", 0.3333, 0.0, 0.1266], ["C", 0.1667, 0.1667, 0.1266], ["C", 0.3333, 0.5, 0.1266], ["C", 0.5, 0.8333, 0.1266], ["C", 0.5, 0.3333, 0.1266], ["C", 0.6667, 0.6667, 0.1266], ["C", 0.8333, 0.0, 0.1266], ["C", 0.6667, 0.1667, 0.1266], ["C", 0.8333, 0.5, 0.1266], ["C", 0.0, 0.8333, 0.1266], ["C", 0.0, 0.3333, 0.1266], ["Si", 0.1667, 0.6667, 0.1687], ["Si", 0.3333, 0.0, 0.1687], ["Si", 0.1667, 0.1667, 0.1687], ["Si", 0.3333, 0.5, 0.1687], ["Si", 0.5, 0.8333, 0.1687], ["Si", 0.5, 0.3333, 0.1687], ["Si", 0.6667, 0.6667, 0.1687], ["Si", 0.8333, 0.0, 0.1687], ["Si", 0.6667, 0.1667, 0.1687], ["Si", 0.8333, 0.5, 0.1687], ["Si", 0.0, 0.8333, 0.1687], ["Si", 0.0, 0.3333, 0.1687], ["C", 1.0, 0.5, 0.1827], ["C", 0.1667, 0.8333, 0.1827], ["C", 0.0, 0.0, 0.1827], ["C", 0.1667, 0.3333, 0.1827], ["C", 0.3333, 0.6667, 0.1827], ["C", 0.3333, 0.1667, 0.1827], ["C", 0.5, 0.5, 0.1827], ["C", 0.6667, 0.8333, 0.1827], ["C", 0.5, 1.0, 0.1827], ["C", 0.6667, 0.3333, 0.1827], ["C", 0.8333, 0.6667, 0.1827], ["C", 0.8333, 0.1667, 0.1827], ["Si", 1.0, 0.5, 0.225], ["Si", 0.1667, 0.8333, 0.225], ["Si", 0.0, 0.0, 0.225], ["Si", 0.1667, 0.3333, 0.225], ["Si", 0.3333, 0.6667, 0.225], ["Si", 0.3333, 0.1667, 0.225], ["Si", 0.5, 0.5, 0.225], ["Si", 0.6667, 0.8333, 0.225], ["Si", 0.5, 1.0, 0.225], ["Si", 0.6667, 0.3333, 0.225], ["Si", 0.8333, 0.6667, 0.225], ["Si", 0.8333, 0.1667, 0.225], ["C", 0.1667, 0.6667, 0.2391], ["C", 0.3333, 0.0, 0.2391], ["C", 0.1667, 0.1667, 0.2391], ["C", 0.3333, 0.5, 0.2391], ["C", 0.5, 0.8333, 0.2391], ["C", 0.5, 0.3333, 0.2391], ["C", 0.6667, 0.6667, 0.2391], ["C", 0.8333, 0.0, 0.2391], ["C", 0.6667, 0.1667, 0.2391], ["C", 0.8333, 0.5, 0.2391], ["C", 0.0, 0.8333, 0.2391], ["C", 0.0, 0.3333, 0.2391], ["H", 0.1667, 0.6667, 0.263], ["H", 0.3333, 0.0, 0.263], ["H", 0.1667, 0.1667, 0.263], ["H", 0.3333, 0.5, 0.263], ["H", 0.5, 0.8333, 0.263], ["H", 0.5, 0.3333, 0.263], ["H", 0.6667, 0.6667, 0.263], ["H", 0.8333, 0.0, 0.263], ["H", 0.6667, 0.1667, 0.263], ["H", 0.8333, 0.5, 0.263], ["H", 0.0, 0.8333, 0.263], ["H", 0.0, 0.3333, 0.263], ["Sm", 0.8123, 0.4503, 0.6849], ["O", 0.0239, 0.0352, 0.8383], ["Sm", 0.0277, 0.7521, 0.7474], ["O", 0.891, 0.3542, 0.9056], ["O", 0.0858, 0.1518, 0.9107], ["O", 0.0984, 0.9159, 0.8914], ["Hf", 0.9278, 0.8815, 0.8054], ["O", 0.5027, 0.8917, 0.9094], ["O", 0.5032, 0.5168, 0.6497], ["O", 0.4489, 0.8556, 0.7994], ["Sm", 0.3658, 0.3272, 0.6809], ["Sm", 0.4915, 0.3378, 0.8192], ["O", 0.2569, 0.6321, 0.7198], ["O", 0.8259, 0.1639, 0.962], ["Hf", 0.0342, 0.7503, 0.8604], ["Hf", 0.0007, 0.2171, 0.6769], ["O", 0.5347, 0.8489, 0.7028], ["O", 0.511, 0.1721, 0.7922], ["O", 0.5119, 0.4779, 0.7789], ["Sm", 0.7988, 0.3329, 0.8628], ["O", 0.167, 0.3113, 0.8544], ["Sm", 0.0265, 0.5336, 0.8055], ["O", 0.6598, 0.3412, 0.9634], ["Hf", 0.1691, 0.1333, 0.8713], ["O", 0.6178, 0.1136, 0.8506], ["O", 0.4841, 0.5327, 0.7094], ["Hf", 0.1723, 0.1417, 0.7423], ["O", 0.8858, 0.2963, 0.8167], ["O", 0.8456, 0.7486, 0.8411], ["O", 0.0017, 0.4907, 0.962], ["Sm", 0.2494, 0.5389, 0.8618], ["O", 0.5669, 0.7428, 0.7583], ["O", 0.1796, 0.3407, 0.9659], ["O", 0.2561, 0.8442, 0.852], ["O", 0.0017, 0.5139, 0.6494], ["O", 0.9873, 0.3827, 0.6988], ["O", 0.8314, 0.7633, 0.7659], ["O", 0.4881, 0.5506, 0.8422], ["O", 0.2715, 0.5294, 0.9083], ["O", 0.8747, 0.6218, 0.8887], ["Sm", 0.2931, 0.9543, 0.8059], ["O", 0.0416, 0.5583, 0.8541], ["O", 0.477, 0.9843, 0.6475], ["O", 0.2212, 0.5204, 0.8082], ["O", 0.5877, 0.1822, 0.9148], ["O", 0.1422, 0.8404, 0.6509], ["Sm", 0.4293, 0.0209, 0.8795], ["O", 0.6824, 0.4328, 0.8437], ["O", 0.0504, 0.7646, 0.8075], ["O", 0.33, 0.1506, 0.9059], ["O", 0.8399, 0.1809, 0.6475], ["Sm", 0.0475, 0.2257, 0.8105], ["O", 0.8326, 0.6731, 0.65], ["Hf", 0.6297, 0.5928, 0.7432], ["Sm", 0.647, 0.0566, 0.6783], ["O", 0.6734, 0.8475, 0.6483], ["O", 0.3209, 0.1659, 0.9636], ["O", 0.1772, 0.3338, 0.6491], ["Hf", 0.5474, 0.6971, 0.6785], ["O", 0.6615, 0.2336, 0.702], ["O", 0.9952, 0.0134, 0.6516], ["Hf", 0.6808, 0.6032, 0.8701], ["O", 0.7205, 0.4758, 0.7327], ["Hf", 0.112, 0.4397, 0.7342], ["Sm", 0.8461, 0.5127, 0.9321], ["Sm", 0.0631, 0.3386, 0.9286], ["O", 0.04, 0.9585, 0.7201], ["O", 0.3695, 0.2132, 0.7279], ["O", 0.9983, 0.6931, 0.7001], ["O", 0.8499, 0.074, 0.703], ["Sm", 0.4253, 0.8379, 0.7462], ["O", 0.1648, 0.8653, 0.9612], ["O", 0.1146, 0.2857, 0.7631], ["O", 0.4889, 0.0075, 0.9662], ["O", 0.6349, 0.846, 0.9619], ["O", 0.3347, 0.1734, 0.6489], ["O", 0.6717, 0.3469, 0.6484], ["Sm", 0.7712, 0.9405, 0.742], ["O", 0.6395, 0.7314, 0.8925], ["O", 0.7497, 0.76, 0.7035], ["O", 0.8359, 0.0077, 0.7928], ["Hf", 0.9453, 0.8349, 0.6797], ["O", 0.0151, 0.528, 0.757], ["Sm", 0.4553, 0.6402, 0.8009], ["Sm", 0.1827, 0.6825, 0.6746], ["Hf", 0.493, 0.2966, 0.9332], ["O", 0.0016, 0.0052, 0.9641], ["O", 0.8402, 0.6658, 0.9626], ["Hf", 0.1441, 0.0143, 0.9348], ["O", 0.6023, 0.4579, 0.9062], ["O", 0.3588, 0.6702, 0.6506], ["O", 0.3317, 0.1418, 0.8438], ["O", 0.4917, 0.4883, 0.9607], ["O", 0.6343, 0.0512, 0.7528], ["O", 0.1648, 0.2757, 0.7079], ["Hf", 0.6341, 0.0453, 0.9368], ["Sm", 0.4967, 0.6738, 0.927], ["O", 0.122, 0.0376, 0.7831], ["Sm", 0.5775, 0.2389, 0.7436], ["Sm", 0.658, 0.0747, 0.804], ["O", 0.2545, 0.885, 0.7571]]}, "structure_after_r2scan": {"lattice_angstrom": [[9.228, 5.328, 0.0], [-9.228, 5.328, 0.0], [0.0, 0.0, 44.766]], "sites_fractional": [["Si", 0.006, 0.505, 0.6128], ["Si", 0.1621, 0.8394, 0.6128], ["Si", 0.9997, 0.003, 0.612], ["Si", 0.1664, 0.3336, 0.6108], ["Si", 0.3412, 0.6643, 0.6113], ["Si", 0.329, 0.1652, 0.6116], ["Si", 0.4992, 0.4983, 0.6115], ["Si", 0.6682, 0.8355, 0.6115], ["Si", 0.4897, 0.9931, 0.6123], ["Si", 0.6624, 0.3343, 0.6122], ["Si", 0.8315, 0.6655, 0.6124], ["Si", 0.8332, 0.1714, 0.6113], ["C", 0.1727, 0.6728, 0.5997], ["C", 0.3291, 0.9996, 0.5976], ["C", 0.164, 0.1662, 0.5974], ["C", 0.3335, 0.4977, 0.5971], ["C", 0.5017, 0.8335, 0.5975], ["C", 0.4974, 0.3326, 0.5976], ["C", 0.6663, 0.6668, 0.5982], ["C", 0.8337, 0.0033, 0.5984], ["C", 0.6618, 0.1649, 0.5993], ["C", 0.8348, 0.5004, 0.5989], ["C", 0.9957, 0.8341, 0.5983], ["C", 0.0003, 0.3368, 0.5977], ["Si", 0.1682, 0.6683, 0.5565], ["Si", 0.3324, 0.9996, 0.5559], ["Si", 0.166, 0.1662, 0.5557], ["Si", 0.3334, 0.4994, 0.5555], ["Si", 0.5003, 0.8333, 0.5558], ["Si", 0.4993, 0.3331, 0.5558], ["Si", 0.6666, 0.6665, 0.556], ["Si", 0.8335, 0.0005, 0.556], ["Si", 0.6654, 0.1661, 0.5564], ["Si", 0.8336, 0.4999, 0.5564], ["Si", 0.9993, 0.8337, 0.556], ["Si", 0.9998, 0.3341, 0.5558], ["C", 0.1667, 0.5, 0.542], ["C", 0.3333, 0.8333, 0.542], ["C", 0.1667, 1.0, 0.542], ["C", 0.3333, 0.3333, 0.542], ["C", 0.5, 0.6667, 0.542], ["C", 0.5, 0.1667, 0.542], ["C", 0.6667, 0.5, 0.542], ["C", 0.8333, 0.8333, 0.542], ["C", 0.6667, 1.0, 0.542], ["C", 0.8333, 0.3333, 0.542], ["C", 0.0, 0.6667, 0.542], ["C", 0.0, 0.1667, 0.542], ["Si", 0.1667, 0.5, 0.4997], ["Si", 0.3333, 0.8333, 0.4997], ["Si", 0.1667, 1.0, 0.4997], ["Si", 0.3333, 0.3333, 0.4997], ["Si", 0.5, 0.6667, 0.4997], ["Si", 0.5, 0.1667, 0.4997], ["Si", 0.6667, 0.5, 0.4997], ["Si", 0.8333, 0.8333, 0.4997], ["Si", 0.6667, 1.0, 0.4997], ["Si", 0.8333, 0.3333, 0.4997], ["Si", 0.0, 0.6667, 0.4997], ["Si", 0.0, 0.1667, 0.4997], ["C", 0.1667, 0.6667, 0.4856], ["C", 0.3333, 0.0, 0.4856], ["C", 0.1667, 0.1667, 0.4856], ["C", 0.3333, 0.5, 0.4856], ["C", 0.5, 0.8333, 0.4856], ["C", 0.5, 0.3333, 0.4856], ["C", 0.6667, 0.6667, 0.4856], ["C", 0.8333, 0.0, 0.4856], ["C", 0.6667, 0.1667, 0.4856], ["C", 0.8333, 0.5, 0.4856], ["C", 0.0, 0.8333, 0.4856], ["C", 0.0, 0.3333, 0.4856], ["Si", 0.1667, 0.6667, 0.4434], ["Si", 0.3333, 0.0, 0.4434], ["Si", 0.1667, 0.1667, 0.4434], ["Si", 0.3333, 0.5, 0.4434], ["Si", 0.5, 0.8333, 0.4434], ["Si", 0.5, 0.3333, 0.4434], ["Si", 0.6667, 0.6667, 0.4434], ["Si", 0.8333, 0.0, 0.4434], ["Si", 0.6667, 0.1667, 0.4434], ["Si", 0.8333, 0.5, 0.4434], ["Si", 0.0, 0.8333, 0.4434], ["Si", 0.0, 0.3333, 0.4434], ["C", 1.0, 0.5, 0.4295], ["C", 0.1667, 0.8333, 0.4295], ["C", 0.0, 0.0, 0.4295], ["C", 0.1667, 0.3333, 0.4295], ["C", 0.3333, 0.6667, 0.4295], ["C", 0.3333, 0.1667, 0.4295], ["C", 0.5, 0.5, 0.4295], ["C", 0.6667, 0.8333, 0.4295], ["C", 0.5, 1.0, 0.4295], ["C", 0.6667, 0.3333, 0.4295], ["C", 0.8333, 0.6667, 0.4295], ["C", 0.8333, 0.1667, 0.4295], ["Si", 1.0, 0.5, 0.3872], ["Si", 0.1667, 0.8333, 0.3872], ["Si", 0.0, 0.0, 0.3872], ["Si", 0.1667, 0.3333, 0.3872], ["Si", 0.3333, 0.6667, 0.3872], ["Si", 0.3333, 0.1667, 0.3872], ["Si", 0.5, 0.5, 0.3872], ["Si", 0.6667, 0.8333, 0.3872], ["Si", 0.5, 1.0, 0.3872], ["Si", 0.6667, 0.3333, 0.3872], ["Si", 0.8333, 0.6667, 0.3872], ["Si", 0.8333, 0.1667, 0.3872], ["C", 0.1667, 0.6667, 0.3731], ["C", 0.3333, 0.0, 0.3731], ["C", 0.1667, 0.1667, 0.3731], ["C", 0.3333, 0.5, 0.3731], ["C", 0.5, 0.8333, 0.3731], ["C", 0.5, 0.3333, 0.3731], ["C", 0.6667, 0.6667, 0.3731], ["C", 0.8333, 0.0, 0.3731], ["C", 0.6667, 0.1667, 0.3731], ["C", 0.8333, 0.5, 0.3731], ["C", 0.0, 0.8333, 0.3731], ["C", 0.0, 0.3333, 0.3731], ["H", 0.1667, 0.6667, 0.3492], ["H", 0.3333, 0.0, 0.3492], ["H", 0.1667, 0.1667, 0.3492], ["H", 0.3333, 0.5, 0.3492], ["H", 0.5, 0.8333, 0.3492], ["H", 0.5, 0.3333, 0.3492], ["H", 0.6667, 0.6667, 0.3492], ["H", 0.8333, 0.0, 0.3492], ["H", 0.6667, 0.1667, 0.3492], ["H", 0.8333, 0.5, 0.3492], ["H", 0.0, 0.8333, 0.3492], ["H", 0.0, 0.3333, 0.3492], ["Si", 0.0025, 0.4953, 0.9987], ["Si", 0.1655, 0.8378, 0.9981], ["Si", 0.9985, 0.9985, 0.0008], ["Si", 0.1675, 0.3301, 0.0013], ["Si", 0.3338, 0.6676, 0.0079], ["Si", 0.3298, 0.1646, 0.0012], ["Si", 0.5015, 0.4975, 0.9991], ["Si", 0.6662, 0.8324, 0.9988], ["Si", 0.5002, 0.0048, 0.0002], ["Si", 0.6658, 0.3319, 0.0006], ["Si", 0.8336, 0.6681, 0.9991], ["Si", 0.8356, 0.165, 0.0002], ["C", 0.1656, 0.6681, 0.0126], ["C", 0.332, 0.9992, 0.0141], ["C", 0.1658, 0.1646, 0.0154], ["C", 0.3358, 0.5008, 0.0143], ["C", 0.5003, 0.836, 0.014], ["C", 0.4987, 0.3315, 0.0141], ["C", 0.6656, 0.6654, 0.0134], ["C", 0.8317, 0.9976, 0.0141], ["C", 0.6689, 0.1676, 0.0144], ["C", 0.8353, 0.4994, 0.0129], ["C", 0.9996, 0.8321, 0.0142], ["C", 0.0015, 0.3321, 0.0144], ["Si", 0.1656, 0.6672, 0.0565], ["Si", 0.3326, 0.9999, 0.0561], ["Si", 0.1659, 0.1656, 0.0567], ["Si", 0.3343, 0.4999, 0.057], ["Si", 0.5007, 0.8343, 0.0569], ["Si", 0.5001, 0.3331, 0.0562], ["Si", 0.667, 0.6665, 0.0556], ["Si", 0.8332, 0.9992, 0.056], ["Si", 0.6673, 0.1673, 0.0562], ["Si", 0.8336, 0.4994, 0.0555], ["Si", 1.0, 0.8333, 0.0559], ["Si", 0.9993, 0.3324, 0.0562], ["C", 0.1667, 0.5, 0.0702], ["C", 0.3333, 0.8333, 0.0702], ["C", 0.1667, 1.0, 0.0702], ["C", 0.3333, 0.3333, 0.0702], ["C", 0.5, 0.6667, 0.0702], ["C", 0.5, 0.1667, 0.0702], ["C", 0.6667, 0.5, 0.0702], ["C", 0.8333, 0.8333, 0.0702], ["C", 0.6667, 1.0, 0.0702], ["C", 0.8333, 0.3333, 0.0702], ["C", 0.0, 0.6667, 0.0702], ["C", 0.0, 0.1667, 0.0702], ["Si", 0.1667, 0.5, 0.1125], ["Si", 0.3333, 0.8333, 0.1125], ["Si", 0.1667, 1.0, 0.1125], ["Si", 0.3333, 0.3333, 0.1125], ["Si", 0.5, 0.6667, 0.1125], ["Si", 0.5, 0.1667, 0.1125], ["Si", 0.6667, 0.5, 0.1125], ["Si", 0.8333, 0.8333, 0.1125], ["Si", 0.6667, 1.0, 0.1125], ["Si", 0.8333, 0.3333, 0.1125], ["Si", 0.0, 0.6667, 0.1125], ["Si", 0.0, 0.1667, 0.1125], ["C", 0.1667, 0.6667, 0.1266], ["C", 0.3333, 0.0, 0.1266], ["C", 0.1667, 0.1667, 0.1266], ["C", 0.3333, 0.5, 0.1266], ["C", 0.5, 0.8333, 0.1266], ["C", 0.5, 0.3333, 0.1266], ["C", 0.6667, 0.6667, 0.1266], ["C", 0.8333, 0.0, 0.1266], ["C", 0.6667, 0.1667, 0.1266], ["C", 0.8333, 0.5, 0.1266], ["C", 0.0, 0.8333, 0.1266], ["C", 0.0, 0.3333, 0.1266], ["Si", 0.1667, 0.6667, 0.1687], ["Si", 0.3333, 0.0, 0.1687], ["Si", 0.1667, 0.1667, 0.1687], ["Si", 0.3333, 0.5, 0.1687], ["Si", 0.5, 0.8333, 0.1687], ["Si", 0.5, 0.3333, 0.1687], ["Si", 0.6667, 0.6667, 0.1687], ["Si", 0.8333, 0.0, 0.1687], ["Si", 0.6667, 0.1667, 0.1687], ["Si", 0.8333, 0.5, 0.1687], ["Si", 0.0, 0.8333, 0.1687], ["Si", 0.0, 0.3333, 0.1687], ["C", 1.0, 0.5, 0.1827], ["C", 0.1667, 0.8333, 0.1827], ["C", 0.0, 0.0, 0.1827], ["C", 0.1667, 0.3333, 0.1827], ["C", 0.3333, 0.6667, 0.1827], ["C", 0.3333, 0.1667, 0.1827], ["C", 0.5, 0.5, 0.1827], ["C", 0.6667, 0.8333, 0.1827], ["C", 0.5, 1.0, 0.1827], ["C", 0.6667, 0.3333, 0.1827], ["C", 0.8333, 0.6667, 0.1827], ["C", 0.8333, 0.1667, 0.1827], ["Si", 1.0, 0.5, 0.225], ["Si", 0.1667, 0.8333, 0.225], ["Si", 0.0, 0.0, 0.225], ["Si", 0.1667, 0.3333, 0.225], ["Si", 0.3333, 0.6667, 0.225], ["Si", 0.3333, 0.1667, 0.225], ["Si", 0.5, 0.5, 0.225], ["Si", 0.6667, 0.8333, 0.225], ["Si", 0.5, 1.0, 0.225], ["Si", 0.6667, 0.3333, 0.225], ["Si", 0.8333, 0.6667, 0.225], ["Si", 0.8333, 0.1667, 0.225], ["C", 0.1667, 0.6667, 0.2391], ["C", 0.3333, 0.0, 0.2391], ["C", 0.1667, 0.1667, 0.2391], ["C", 0.3333, 0.5, 0.2391], ["C", 0.5, 0.8333, 0.2391], ["C", 0.5, 0.3333, 0.2391], ["C", 0.6667, 0.6667, 0.2391], ["C", 0.8333, 0.0, 0.2391], ["C", 0.6667, 0.1667, 0.2391], ["C", 0.8333, 0.5, 0.2391], ["C", 0.0, 0.8333, 0.2391], ["C", 0.0, 0.3333, 0.2391], ["H", 0.1667, 0.6667, 0.263], ["H", 0.3333, 0.0, 0.263], ["H", 0.1667, 0.1667, 0.263], ["H", 0.3333, 0.5, 0.263], ["H", 0.5, 0.8333, 0.263], ["H", 0.5, 0.3333, 0.263], ["H", 0.6667, 0.6667, 0.263], ["H", 0.8333, 0.0, 0.263], ["H", 0.6667, 0.1667, 0.263], ["H", 0.8333, 0.5, 0.263], ["H", 0.0, 0.8333, 0.263], ["H", 0.0, 0.3333, 0.263], ["Sm", 0.8354, 0.4457, 0.6816], ["O", 0.026, 0.0238, 0.8403], ["Sm", 0.0113, 0.7034, 0.7461], ["O", 0.8556, 0.2909, 0.9118], ["O", 0.0671, 0.1195, 0.9104], ["O", 0.1219, 0.895, 0.8936], ["Hf", 0.9386, 0.8681, 0.8075], ["O", 0.5632, 0.9416, 0.9093], ["O", 0.5032, 0.5025, 0.6484], ["O", 0.4594, 0.8255, 0.7995], ["Sm", 0.4449, 0.2971, 0.6819], ["Sm", 0.4896, 0.303, 0.8202], ["O", 0.2419, 0.6059, 0.7209], ["O", 0.8394, 0.1663, 0.9639], ["Hf", 0.0394, 0.7262, 0.8635], ["Hf", 0.013, 0.1933, 0.6755], ["O", 0.492, 0.8129, 0.6975], ["O", 0.5108, 0.1376, 0.7915], ["O", 0.5302, 0.4466, 0.7748], ["Sm", 0.794, 0.3159, 0.8657], ["O", 0.1941, 0.3106, 0.8576], ["Sm", 0.0305, 0.5148, 0.8076], ["O", 0.6563, 0.3288, 0.9633], ["Hf", 0.1704, 0.1249, 0.8725], ["O", 0.599, 0.1042, 0.8491], ["O", 0.4943, 0.5096, 0.7079], ["Hf", 0.1823, 0.1239, 0.7422], ["O", 0.8855, 0.2743, 0.8191], ["O", 0.8508, 0.7424, 0.8444], ["O", 0.0136, 0.492, 0.9624], ["Sm", 0.3037, 0.5721, 0.8635], ["O", 0.5792, 0.7265, 0.7546], ["O", 0.1864, 0.3331, 0.9662], ["O", 0.2676, 0.795, 0.8555], ["O", 0.0251, 0.5218, 0.6492], ["O", 0.9661, 0.3364, 0.7], ["O", 0.8377, 0.7428, 0.7683], ["O", 0.4952, 0.5207, 0.8384], ["O", 0.2835, 0.5363, 0.9106], ["O", 0.8657, 0.595, 0.889], ["Sm", 0.301, 0.9234, 0.8086], ["O", 0.0396, 0.5303, 0.8586], ["O", 0.4638, 0.966, 0.6482], ["O", 0.2217, 0.4905, 0.8084], ["O", 0.589, 0.2178, 0.9108], ["O", 0.1402, 0.8433, 0.6496], ["Sm", 0.4183, 0.0043, 0.8832], ["O", 0.6863, 0.425, 0.8442], ["O", 0.0539, 0.7481, 0.8146], ["O", 0.325, 0.1568, 0.9074], ["O", 0.8406, 0.1803, 0.6482], ["Sm", 0.0643, 0.2191, 0.8119], ["O", 0.8329, 0.6672, 0.6495], ["Hf", 0.6432, 0.5813, 0.7403], ["Sm", 0.6476, 0.0431, 0.6802], ["O", 0.6704, 0.8354, 0.6485], ["O", 0.3234, 0.1601, 0.964], ["O", 0.161, 0.3276, 0.6468], ["Hf", 0.5413, 0.6722, 0.6764], ["O", 0.6194, 0.2231, 0.6985], ["O", 0.9961, 0.0054, 0.6501], ["Hf", 0.6752, 0.5929, 0.8681], ["O", 0.7583, 0.4851, 0.7305], ["Hf", 0.1065, 0.4073, 0.7327], ["Sm", 0.8487, 0.5102, 0.9351], ["Sm", 0.0737, 0.3292, 0.9273], ["O", 0.0392, 0.9409, 0.7209], ["O", 0.3798, 0.1814, 0.731], ["O", 0.0116, 0.6902, 0.6972], ["O", 0.8476, 0.0355, 0.6986], ["Sm", 0.4291, 0.8208, 0.7459], ["O", 0.1649, 0.8538, 0.9617], ["O", 0.1234, 0.2652, 0.7624], ["O", 0.5086, 0.0205, 0.9644], ["O", 0.6476, 0.8307, 0.9634], ["O", 0.3178, 0.1581, 0.6474], ["O", 0.6541, 0.3442, 0.6484], ["Sm", 0.7993, 0.9298, 0.7423], ["O", 0.5891, 0.711, 0.8809], ["O", 0.7521, 0.7419, 0.7031], ["O", 0.8463, 0.9902, 0.7942], ["Hf", 0.9507, 0.8284, 0.6785], ["O", 0.9962, 0.4745, 0.7581], ["Sm", 0.4572, 0.604, 0.797], ["Sm", 0.2311, 0.7204, 0.6743], ["Hf", 0.4868, 0.3074, 0.934], ["O", 0.0063, 0.0008, 0.9648], ["O", 0.8325, 0.6662, 0.9631], ["Hf", 0.1481, 0.0064, 0.9365], ["O", 0.5879, 0.484, 0.9085], ["O", 0.3632, 0.6535, 0.6479], ["O", 0.3222, 0.1054, 0.8454], ["O", 0.4939, 0.4805, 0.9626], ["O", 0.6493, 0.0404, 0.7491], ["O", 0.1687, 0.2505, 0.7074], ["Hf", 0.6705, 0.1081, 0.9346], ["Sm", 0.5238, 0.6707, 0.9278], ["O", 0.1284, 0.0207, 0.784], ["Sm", 0.6085, 0.2434, 0.7466], ["Sm", 0.6667, 0.0509, 0.806], ["O", 0.2372, 0.8305, 0.7614]]}, "definitions": "The barrier for holes is the channel's valence edge less the insulator's, and that for electrons is the insulator's conduction edge less the channel's. By our own rule, the glass's valence edge passes over one filled level for every 20 anions, which in oxides usually puts it 0.2 to 0.7 eV under the highest, and with nitrogen can put it further. Its conduction edge passes over up to as many empty levels that are spread over fewer than ten atoms.", "run_times": ["r²SCAN and HSE06 on the channel's crystal in our DFT code (8 atoms): 8 s on 16 vCPUs (Intel Xeon).", "melt, quench and vibrations of the glass with PET-MAD, 6 runs (100 atoms): 1,851 to 1,987 s each on 4 vCPUs (AMD EPYC).", "r²SCAN relaxation of the glass in our DFT code, 6 runs (100 atoms): 214 to 897 s each on 16 vCPUs (Intel Xeon).", "levels of the glass in our DFT code, once with HSE06 and twice with dielectric-dependent PBE0, 6 runs (100 atoms): 527 to 789 s each on 16 vCPUs (Intel Xeon).", "melt and quench of the insulator on the channel with PET-MAD, 10 runs (269 atoms): 707 to 1,552 s each on 16 vCPUs (AMD EPYC, Intel Xeon).", "r²SCAN relaxation of the stack in our DFT code, 10 runs (365 atoms): 234 to 683 s each on 16 vCPUs (AMD EPYC, Intel Xeon)."]}